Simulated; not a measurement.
{"formula": "Mg2Cd2Te3Se", "space_group": "C2", "property": "point defect", "of": {"defect": "Co on Mg's site"}, "method": {"name": "HSE06 supercell at one k-point, with the atoms held where r²SCAN+rVV10 left them after a search in PBEsol, and corrected for its size", "program": "VASP 6.6.1, with our DFT code for the band gap and the permittivities, and pydefect 0.10.1 for the correction", "known_error": "Twelve levels of V to Ni in five semiconductors, none an oxide or halide, lay 0.2 eV too near the valence band on average and up to 0.75."}, "notes": ["Charges from +3 to −3 were calculated, in a supercell of 48 atoms whose images lie 11.9 Å apart. There, at one mean-value k-point, away from Γ, VASP relaxed 33 defect structures with PBEsol, and then, with r²SCAN+rVV10, the best at each charge that the defect held. A relaxation stops, often at its first step in the second functional, once it is predicted to gain under 4 meV more in the first or 8 meV in the second, and that gain is counted. One that runs out of steps may have up to 50 meV left. The size correction (after Kumagai and Oba) uses a static permittivity of 8.5 to 8.6 by axis.", "Where Co has a partly filled d or f shell, its levels are less sure, since its structures and spins come from semilocal functionals, and a hybrid too can misplace such a shell.", "Only the nearest neighbours are listed, so longer bonds may be left out.", "The remaining notes are on the crystal's structure and ground state.", "The gap in r²SCAN+rVV10 is typically 20 to 30% too narrow, by our tests.", "With spin–orbit coupling a gap in r²SCAN+rVV10 is usually too narrow, so it needn't be nearer the real one than the gap without."], "values": {"host_band_gap_eV": 2.32, "stable_charges": [0, -1], "transition_levels": [{"charges": "0/-1", "above_valence_band_eV": 2.15, "below_conduction_band_eV": 0.17}]}, "structure": {"cell": {"a": 14.217, "b": 6.359, "c": 6.354, "beta": 116.51}, "sites": [["Mg", "4c", 0.1182, 0, 0.3837], ["Cd", "4c", 0.1219, 0.5252, 0.8632], ["Te", "2a", 0, 0.2572, 0], ["Te", "4c", 0.2498, 0.2652, 0.7406], ["Se", "2b", 0, 0.77, 0.5]], "relaxed_in": "r²SCAN+rVV10", "starting_structure": "a calculated one from the Open Quantum Materials Database"}, "ground_state": {"method": "r²SCAN+rVV10", "program": "our DFT code", "energy_above_hull_meV_per_atom": 42, "magnetic_order": "none"}, "notes_on_the_results": {"notes": ["VASP then ran HSE06 on four of the defect's structures and on the perfect cell, with the atoms held. Those are the states that were stable in r²SCAN or might become so, with any other spin that lay lowest in PBEsol but that neither of the two could hold, and the hybrid hasn't tested any other charge. The valence-band top is the perfect cell's highest level, moved by r²SCAN's step from its k-point to the true top, and the gap of 2.3 eV is HSE06's by our DFT code. These values leave out spin–orbit coupling, which narrows the ground state's gap by 0.20 eV.", "As the Fermi level rises through the gap, the defect's charge goes from 0 to −1. (0/−1) lies 2.15 eV above the valence-band top and 0.17 eV below the conduction-band bottom. No positive state was found to be stable in the gap (though the crossing (+1/0) lies only 0.43 eV inside the valence band).", "Counting from the valence-band top, the study from r²SCAN+rVV10's energies, in the same gap, has (+1/0) at 0.05 eV; (0/−1) at 1.97 eV.", "At a charge of 0, with three unpaired electrons and 94% of the atoms' spin on one Co, it has 1 Se at 2.42 Å and 3 Te at 2.61 Å, where Mg had 1 Se at 2.57 Å and 3 Te at 2.78 Å. At a charge of −1, with two unpaired electrons and 99% of the atoms' spin on one Co, it has 1 Se at 2.40 Å and 3 Te at 2.61 Å, where Mg had 1 Se at 2.57 Å and 3 Te at 2.78 Å.", "In HSE06 some of the charge is in a band at a charge of +2, so that state is left out."]}, "run_times": {"this_property": ["Our DFT code, r²SCAN single point, 2 runs (8 atoms): 16 s (32 k-points) and 25 s (147 k-points) on 4 vCPUs (Intel Xeon).", "Our DFT code, r²SCAN single point with band energies, 2 runs (8 atoms, 32 k-points): 8 s (bands at 5 k-points) and 28 s (bands at 85 k-points) on 4 vCPUs (Intel Xeon 6975P-C).", "Our DFT code, HSE06 single point (8 atoms, 32 k-points): 58 s on 16 vCPUs (AMD EPYC).", "Our DFT code, r²SCAN single point with band energies (8 atoms, 75 k-points, bands at 4 k-points): 17 s on 4 vCPUs (AMD EPYC).", "Our DFT code, r²SCAN DFPT Γ-point phonons, permittivity and Born charges with their ground state (8 atoms, 60 k-points, 6×6×6 k-mesh for the density and further k-points of its own for the field's response): 1.8 min on 16 vCPUs (AMD EPYC).", "pydefect, finite-size charge corrections, 42 runs: 2 to 4 s each on 4 vCPUs, summing to 1.9 min.", "Its runs, timed or not, include those on the perfect crystal, and the semilocal search for the defect's structures."]}}